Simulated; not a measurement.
{"formula": "Nd2Co(SO4)2(TeO3)2", "space_group": "P-1", "property": "refractive index and optical absorption", "method": {"name": "r²SCAN+U by independent particles, moved to HSE06's gap, without excitons, local fields, phonons or spin–orbit coupling", "program": "our DFT code", "known_error": "We have no test on magnets or with 4f electrons held in the core, and in our tests on 54 other crystals with direct gaps over 1.2 eV, it missed the refractive index measured below the gap by 3% on average."}, "notes": ["In a magnet one shift for all transitions is crude, and those within an ion's own shell, which colour many such crystals, are missing. If p, d or f levels of Te form a band edge, spin–orbit coupling mixes them, which can brighten a weak or forbidden transition, though not one that parity forbids, and can shrink the spread between polarisations. The 4f electrons of Nd are held in the core, so every transition from or to them is missing, and the real crystal can absorb light below these onsets.", "The onsets share the error of HSE06's gap. In our tests on 44 magnetic insulators of 3d metals, HSE06 missed the measured gap, mostly an edge of absorption, by 0.7 eV on average, and was usually too wide.", "Coordinates of k are in the reciprocal axes of the conventional cell.", "The remaining notes are on the crystal's structure and ground state.", "Nd is calculated as trivalent, with its 4f electrons held in the core, so their moment and levels are left out. Its PAW file is pslibrary's, regenerated with an added f projector that was set by agreement with VASP.", "VASP's runs for spin–orbit coupling didn't start from the ground state's filling of the orbitals, and with a U they may have ended in others.", "In our tests on oxides, the gap in r²SCAN with a U missed measured ones by 0.5 eV on average, and was about as often too wide as too narrow.", "The ground state's values with spin–orbit coupling are our DFT code's without it, plus the changes that VASP finds in r²SCAN+U, since our DFT code can't add it with our PAW files that hold 4f electrons in the core.", "r²SCAN+U can choose the wrong magnetic order, or give one to a crystal that really has none."], "caution": "The crystal's structure or ground state is in some doubt; see the notes after the results.", "structure": {"cell": {"a": 5.381, "b": 7.978, "c": 8.253, "alpha": 64.88, "beta": 72.52, "gamma": 86.88}, "sites": [["Nd", "2i", 0.092, 0.2499, 0.518], ["Co", "1a", 0, 0, 0], ["Te", "2i", 0.4777, 0.7347, 0.1542], ["S", "2i", 0.2162, 0.7519, 0.7537], ["O", "2i", 0.0662, 0.5959, 0.7656], ["O", "2i", 0.1183, 0.7806, 0.9257], ["O", "2i", 0.179, 0.919, 0.5883], ["O", "2i", 0.2519, 0.9241, 0.1616], ["O", "2i", 0.2554, 0.5694, 0.3897], ["O", "2i", 0.2824, 0.1891, 0.7606], ["O", "2i", 0.4958, 0.7206, 0.7201]], "relaxed_in": "r²SCAN+U (U = 2.3 eV on Co)", "starting_structure": "a calculated one from the Materials Project"}, "values": {"refractive_index_at_long_wavelengths": 1.81, "electronic_permittivity": 3.27, "refractive_index_at_589_nm": 1.83, "refractive_index_at_589_nm_by_polarisation": {"at 32° from c": 1.78, "at 58° from b": 1.85, "at 27° from a": 1.87}, "birefringence_at_long_wavelengths": 0.083, "birefringence_at_589_nm": 0.092, "abbe_number": 42, "onset_of_direct_absorption_at_1_per_μm_eV": 5.1, "onset_above_band_gap_eV": 0.45, "onset_of_direct_absorption_at_10_per_μm_eV": 5.92, "direct_absorption_at_589_nm_per_μm": 0, "efficiency_of_an_ideal_solar_cell_0.5_μm_thick_by_direct_absorption_percent": 0.0}, "ground_state": {"method": "r²SCAN+U", "program": "our DFT code", "energy_above_hull_meV_per_atom": 0, "magnetic_order_without_4f_moments": "ferromagnetic", "kind_of_order_is_decided_in_this_method": false}, "notes_on_the_results": {"notes": ["Every transition is moved up by 1.01 eV, which makes the least direct gap 4.74 eV, as in HSE06. The band gap in HSE06 is 4.65 eV, and without phonons nothing is absorbed between the two.", "The transition across r²SCAN+U's least direct gap, at the zone-boundary point k = (0.5, 0, 0.5), is forbidden or nearly so: its Kane energy 2|p|²/m is under 0.01 eV. The first transition at that point whose mean Kane energy is 1 eV or more lies 1.51 eV higher.", "Direct absorption that is under 1 per μm, but can still matter in a thick piece, begins at the least direct gap of 4.74 eV.", "Some polarisation reaches 1 per μm at 5.06 eV, and at 5.72 eV all of them do, a spread of 0.65 eV. The first polarisation lies at 57° from b and the last at 20° from c, 77° apart. In between, the strongest absorption falls back to 2.0 per μm, at 5.26 eV.", "Up to 12 eV, the mean ε₂, smoothed, has peaks of 2.9 at 7.3 eV, 3.4 at 8.8 eV and 3.4 at 10.6 eV.", "The remaining notes are on the crystal's structure and ground state.", "The magnetic order is undecided, since the lowest states are too close to rank with confidence.", "The gap depends on the order: in r²SCAN+U and on the same k-points, another state, with opposed spins and no net moment, has a gap that is 0.10 eV wider."]}, "run_times": {"this_property": ["Our DFT code, HSE06 single point with band energies (21 atoms, 24 k-points, bands at 6 k-points, spin-polarised): 11 min on 16 vCPUs (AMD EPYC).", "Our DFT code, r²SCAN+U single point with independent-particle optics, 2 runs (21 atoms, 160 k-points, spin-polarised): 2.9 min (1 k-point for the optics, 52 empty bands) and 15 min (80 empty bands) on 16 vCPUs (AMD EPYC).", "Together these used 7.7 vCPU-hours."]}}